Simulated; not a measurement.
{"fragment": "HCHO", "formula": "CH2O", "face": "CsCl-type RuSi(110)", "about": "Part of a network of reactions for the thermal atomic layer deposition of RuSi on itself. The slab was cut from the crystal at rev-vdW-DF2's lattice (a = 2.931 Å), and is 6.3 Å thick, with its lowest 50% of atoms held and Ru and Si outermost. In rev-vdW-DF2 it had the lowest surface energy of 8 endings of 5 low-index faces that aren't polar, each in its smallest cell, at chemical potentials midway between those of the film's equilibria with its two neighbouring solids. In rev-vdW-DF2's tests of this slab with Cl, CO and an adatom, a finer k-mesh than the energies' moved an energy of adsorption by up to 0.03 eV (1.5%), a wider cell (where the site was the same) by 0.02 eV (1.1%), and more held layers by 0.04 eV (2.2%), where the percentages are of those energies' mean size. The film is taken to be this form of the crystal, though it may grow in another, or be amorphous.", "method": "Plane-wave PAW DFT. rev-vdW-DF2 made the structures and vibrations, from starts that learned potentials proposed, and r²SCAN+rVV10, optB88-vdW and RPBE are single points on those structures. optB88-vdW is close kin to rev-vdW-DF2, so their agreement shows little, and RPBE has no dispersion, so it binds large fragments too weakly. A star marks what is adsorbed. Each fragment is alone in its cell on a clean face, where a film that grows is crowded and rough. Energies are electronic, with no zero-point energy unless they say so. The slab is Ru32Si32, with its lowest 32 atoms held, in a cell of 0.97 nm² by 22.5 Å, with a dipole correction. Its k-mesh is 2×2 shifted for structures and 3×3 for energies, which are extrapolated from a Gaussian smearing of 0.2 eV. Each energy had a search for lower electronic states. rev-vdW-DF2's also tested for a magnet, and the other methods have spin only where it found one. Free molecules and solids were relaxed in rev-vdW-DF2 too, in cells and meshes of their own, and each method has one cutoff for them and the slab. Atoms count as bonded within 1.22 times the sum of their covalent radii plus 0.1 Å, and hollows of different stacking aren't told apart. Wavenumbers are with the slab held still, so by the reduced mass the stretch of a bond to one of its atoms is too low, by up to about half where that atom is much the lighter.", "search": "The learned potential PET-MAD relaxed 40 starts, which were made by docking it at random sites. It then tried 16 changes to the lowest. Another learned potential relaxed 96 more starts. DFT relaxed 5 of the proposed structures.", "known_errors": ["Against 9 binding energies of H, O and small molecules on Ru, Rh and Ir, derived from measurements, the mean absolute error was 0.33 eV (29% of the mean size) in rev-vdW-DF2, 0.49 (43%) in r²SCAN+rVV10, 0.33 (29%) in optB88-vdW and 0.29 (25%) in RPBE. In rev-vdW-DF2, all of them were too strong. RPBE's error is mostly that of NH₃ and two alkanes, which it binds too weakly or not at all. In rev-vdW-DF2, 7 differences between them of over 0.2 eV (0.61 on average) were 25% off, and 100% had the right sign. So rev-vdW-DF2 missed our pass mark (0.2 eV and 25%, with differences under 50% off and 85% right in sign). Trends between faces are barely tested. No measured case had a halogen, a precursor or a large ligand, or was on Mo or a compound.", "A random 75 early fragments were searched again, about three times as hard and from another seed. In rev-vdW-DF2 that found a state over 0.1 eV lower (3% of a mean formation energy) in 6 of them, by at most 0.8 eV. The larger ones among them had had about 50 to 65 starts on PET-MAD, where later ones have 112."], "adsorption_energy_eV": {"reaction": "HCHO(g) → HCHO*", "rev-vdW-DF2": -0.96, "r²SCAN+rVV10": -1.04, "optB88-vdW": -1.05, "RPBE": -0.35, "range": "0.70 eV, 82% of their mean size (0.09 eV without RPBE)", "signs": "agree"}, "formation_energy_eV": {"reaction": "CH4(g) + H2O(g) → HCHO* + 2 H2(g)", "rev-vdW-DF2": 1.37, "r²SCAN+rVV10": 1.57, "optB88-vdW": 1.22, "RPBE": 2.02, "range": "0.80 eV, 52% of their mean size (0.35 eV without RPBE)", "signs": "agree"}, "desorption": {"about": "Whole, by detailed balance with an ideal gas, assuming that every collision sticks with no barrier, on 15 sites a nm². It may react sooner. The adsorbate's atoms vibrate harmonically on a rigid slab, with imaginary modes and those under 50 cm⁻¹ raised to that, which understates the entropy of what is loosely bound.", "°C": [200, 300, 400], "rev-vdW-DF2_zero_point_change_on_adsorbing_eV": 0.09, "free_energy_of_adsorption_at_10_Pa_eV": {"rev-vdW-DF2": [0.34, 0.6, 0.85], "r²SCAN+rVV10": [0.26, 0.52, 0.77], "optB88-vdW": [0.26, 0.52, 0.77]}, "log10_rate_constant_per_s": {"rev-vdW-DF2": [7.8, 9.4, 10.5], "r²SCAN+rVV10": [7.0, 8.7, 9.9], "optB88-vdW": [6.9, 8.7, 9.9], "range": [0.9, 0.7, 0.6]}, "unbound_at_this_structure_or_too_weakly_bound_for_a_rate_in": ["RPBE"]}, "in_rev-vdW-DF2": {"bonded": "C to 1 Ru and 1 Si; O to 1 Si", "bonds_to_the_slab_Å": {"C1–Ru(s)": [2.2], "C1–Si(s)": [2.42], "O4–Si(s)": [1.69]}, "own_bonds_Å": {"C1–H2": 1.1, "C1–H3": 1.1, "C1–O4": 1.44}, "bader_charge_e": -0.97, "bader_charges_e": {"C1": 0.27, "H2": 0.03, "H3": 0.03, "O4": -1.29}, "work_function_eV": {"clean": 5.14, "with_it": 5.24}, "d_band_centre_of_the_bonded_atoms_when_clean_eV": -1.33, "largest_move_of_a_slab_atom_Å": 0.54, "wavenumbers_cm-1": "117 171 206 439 607 654 863 1127 1138 1417 2947 3011", "poses_and_their_eV_above_it_on_the_structures_mesh": [["C to 1 Ru and 1 Si; O to 1 Si", 0.0], ["C to 1 Ru; O to 1 Ru and 1 Si", 0.04], ["C to 1 Ru and 1 Si; O to 1 Si", 0.27]], "structure_Å": "C1 0.00 0.00 2.06; H2 -0.67 -0.70 2.57; H3 1.01 -0.04 2.50; O4 -0.53 1.34 2.16; Si(s) -0.56 1.80 0.54; Ru(s) 0.28 -0.55 -0.05"}, "run_times": ["a search for a fragment's poses with the learned potential PET-MAD (68 atoms): 143 s on 16 vCPUs (AMD EPYC).", "relaxations with a learned potential, and not DFT (68 atoms): 10 s on one shared H100.", "rev-vdW-DF2 relaxation of a slab, 6 runs (64 to 68 atoms): 22 to 99 s each on 16 vCPUs (AMD EPYC).", "rev-vdW-DF2 single point on a slab, with a search for lower electronic states, 4 runs (64 to 68 atoms): 13 to 390 s each on 16 vCPUs (AMD EPYC).", "r²SCAN+rVV10 single point on a slab, with a search for lower electronic states, 2 runs (64 to 68 atoms): 57 to 153 s each on 16 vCPUs (AMD EPYC).", "optB88-vdW single point on a slab, with a search for lower electronic states, 2 runs (64 to 68 atoms): 25 to 42 s each on 16 vCPUs (AMD EPYC).", "RPBE single point on a slab, with a search for lower electronic states, 2 runs (64 to 68 atoms): 15 to 33 s each on 16 vCPUs (AMD EPYC).", "rev-vdW-DF2 force constants of an adsorbate by finite differences in the DFT code (68 atoms): 354 s on 16 vCPUs (AMD EPYC)."]}